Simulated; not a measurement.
{"formula": "Tl3BiPo", "space_group": "P2_1/m", "property": "relaxed structure and formation energy", "method": {"name": "r²SCAN+rVV10", "program": "dft", "known_error": "On compounds with a large volume per atom in our tests, it missed measured formation enthalpies by 0.06 eV per atom and volumes by 1.7% on average."}, "notes": ["The hull is built from a list of measured and predicted phases of these elements, in the same method. Most of those were relaxed by a learned potential and then loosely by DFT, which in a few left the potential's cell as it was.", "Without spin–orbit coupling, which lowers free atoms of Tl, Pb, Bi and Po, the cohesive energy is too high.", "The density takes Po's mass number as 209.", "The states at the Fermi level are averaged over about 0.1 eV.", "A label such as Tl1 counts that element's sites, in the structure's order.", "Our list of phases has no other structure of this formula, so none was compared.", "Nearly all the compounds of Po from which the hull is built are copies of like elements' compounds, so a missing competing phase is likelier than usual.", "Polonium has no stable isotope, so this crystal is radioactive."], "structure": {"cell": {"a": 7.142, "b": 4.689, "c": 10.343, "beta": 95.13}, "sites": [["Tl", "2e", -0.0049, 0.25, 0.2307], ["Tl", "2e", 0.2654, 0.25, 0.9351], ["Tl", "2e", 0.5044, 0.25, 0.3642], ["Bi", "2e", 0.1354, 0.25, 0.5416], ["Po", "2e", 0.6827, 0.25, 0.8302]], "relaxed_in": "r²SCAN+rVV10", "before_relaxation": {"source": "a guess, made by putting other elements into another crystal's structure, with its cell estimated from like compounds, by learned potentials and a fit to DFT's volumes", "space_group": "P2_1/m", "cell": {"a": 7.47, "b": 4.633, "c": 10.619, "beta": 94.14}, "sites": [["Tl", "2e", 0.0065, 0.25, 0.23], ["Tl", "2e", 0.2684, 0.25, 0.9312], ["Tl", "2e", 0.5068, 0.25, 0.3634], ["Bi", "2e", 0.1313, 0.25, 0.5367], ["Po", "2e", 0.6728, 0.25, 0.8307]]}}, "values": {"formation_energy_eV_per_atom": -0.13, "energy_above_hull_meV_per_atom": 27, "cohesive_energy_eV_per_atom": 2.54, "band_gap_eV": 0.0, "states_at_fermi_level_per_eV_per_atom": 0.08, "unenhanced_sommerfeld_coefficient_mJ_per_K2_per_mol_of_atoms": 0.18, "density_g_per_cm3": 9.93, "volume_Å3_per_atom": 34.5, "magnetic_order": "none", "formation_energy_with_spin_orbit_eV_per_atom": -0.093, "band_gap_with_spin_orbit_eV": 0.0, "states_at_fermi_level_with_spin_orbit_per_eV_per_atom": null, "dimensions_of_bonding": 3, "is_polar": false, "nearest_neighbours_Å": {"Bi–Bi": 3.11, "Tl–Po": 3.26, "Tl–Bi": 3.28}, "neighbours": {"Tl1": "3 Bi (1 at 3.28 and 2 at 3.51 Å), 5 Tl at 3.37 to 3.88 Å and 2 Po at 3.38 Å", "Tl2": "3 Po (1 at 3.26 and 2 at 3.37 Å) and 3 Tl (2 at 3.37 and 1 at 3.76 Å)", "Tl3": "2 Po at 3.29 Å, 3 Bi (1 at 3.34 and 2 at 3.55 Å) and 4 Tl (2 at 3.66, 1 at 3.77 and 1 at 3.88 Å)", "Bi": "2 Bi at 3.11 Å and 6 Tl at 3.28 to 3.55 Å", "Po": "7 Tl at 3.26 to 3.38 Å"}, "lowest_mixture_of_other_formulas": [{"formula": "Tl9BiPo6", "space_group": "I4/m", "share_of_atoms": 0.533, "formation_energy_eV_per_atom": -0.27, "structure_is_by_analogy": true}, {"formula": "Tl3Bi", "space_group": "P6_3/mmc", "share_of_atoms": 0.4, "formation_energy_eV_per_atom": -0.031, "structure_is_from": "the Materials Project"}, {"formula": "Bi", "share_of_atoms": 0.067}], "energy_above_that_mixture_meV_per_atom": 27}, "notes_on_the_results": {"notes": ["DFT reaches this structure both by itself and after a learned potential has taken the relaxation's first steps. No distortion of lower symmetry was looked for, except any that an order of spins or orbitals brings, so the crystal may be unstable against one.", "The values with spin–orbit coupling rest on a further run, with no atom moved. All the others leave it out. In our tests on four compounds of Pb, formation energies lay 0.12 eV per atom below measured enthalpies on average without the coupling, and 0.03 below with it. Its states at the Fermi level have no value with spin–orbit coupling, since the further runs, on their own k-points, don't agree well enough with the ground state.", "The formation energy is relative to hcp Tl, rhombohedral Bi and simple cubic Po.", "The relaxed crystal is itself among the listed phases, one built by analogy with a form of Tl₃BiTe.", "No moments survive from a start with parallel spins.", "It has no gap, as the valence and conduction bands overlap, by at least 0.22 eV.", "With spin–orbit coupling it has no gap, as the valence and conduction bands overlap by at least 0.09 eV. Without it there is none, as they overlap by at least 0.22 eV. The two overlaps come from different k-points, so a change in them needn't all be the coupling's."]}, "run_times": {"relaxation_and_ground_state": ["The learned potential PET-MAD, first guess at the structure, which DFT may not use (10 atoms): 13 s on 4 vCPUs (AMD EPYC).", "r²SCAN+rVV10 single point, 3 runs (10 atoms): from 32 s (96 k-points, light settings) to 86 s (30 k-points, spin-polarised) on 4 vCPUs (Intel Xeon), summing to 3.0 min.", "r²SCAN+rVV10 single point (10 atoms, 96 k-points, spin-polarised, light settings): 29 s on 16 vCPUs (Intel Xeon).", "r²SCAN+rVV10 relaxation, 5 runs (10 atoms): from 26 s (252 k-points, 3 steps) to 2.2 min (120 k-points, 22 steps) on 16 vCPUs, summing to 5.6 min.", "r²SCAN+rVV10 single point with band energies, 3 runs (10 atoms, 140 k-points): from 29 s (bands at 38 k-points) to 35 s (bands at 31 k-points) on 16 vCPUs (Intel Xeon), summing to 99 s.", "r²SCAN+rVV10 single point with density of states (10 atoms, 72 k-points, 576-point k-mesh for the density of states): 38 s on 16 vCPUs (Intel Xeon).", "r²SCAN+rVV10+SOC single point with density of states (10 atoms, 72 k-points, 576-point k-mesh for the density of states): 9.1 min on 16 vCPUs (Intel Xeon).", "r²SCAN+rVV10+SOC single point with band energies (10 atoms, 72 k-points, bands at 13 k-points): 97 s on 16 vCPUs (Intel Xeon).", "Together these used 5.3 vCPU-hours."]}}